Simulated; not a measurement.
{"formula": "Sr2ZrO4", "space_group": "Pbam", "property": "relaxed structure and formation energy", "method": {"name": "r²SCAN", "program": "dft", "known_error": "On oxides and halides in our tests, it missed measured formation enthalpies by 0.07 eV per atom and volumes by 1% on average. Its competing phases and elements may have used any of our builds. Put on one zero, their energies agreed within 0.13 meV per atom in nine of ten, but about one magnetic run in fifty ended in another state."}, "notes": ["A learned potential took the relaxation's first steps, and DFT finished it. No distortion of lower symmetry was looked for, except any that an order of spins or orbitals brings, so the crystal may be unstable against one.", "The hull is built from a list of measured and predicted phases of these elements, in the same method. Most of those were relaxed by a learned potential and then loosely by DFT, which in a few left the potential's cell as it was.", "In our tests the cohesive energies of 22 transition metals missed by 0.4 eV per atom on average, and a compound carries its elements' errors in proportion.", "A label such as O1 counts that element's sites, in the structure's order.", "The formation energy is relative to fcc Sr (ferromagnetic in r²SCAN, unlike the real metal; the moments lower that metal by about 8 meV per Sr atom), ω-Zr (lower in r²SCAN than its usual form) and O₂ molecules.", "The gap in r²SCAN is typically 20 to 30% too narrow, by our tests."], "structure": {"cell": {"a": 6.052, "b": 10.252, "c": 3.381}, "sites": [["Sr", "4g", 0.0669, 0.3204, 0], ["Zr", "2b", 0, 0, 0.5], ["O", "4g", 0.2146, 0.0458, 0], ["O", "4h", 0.1322, 0.8139, 0.5]], "relaxed_in": "r²SCAN", "before_relaxation": {"source": "a calculated one from the Open Quantum Materials Database", "space_group": "Pbam", "cell": {"a": 6.068, "b": 10.181, "c": 3.403}, "sites": [["Sr", "4g", 0.0683, 0.3206, 0], ["Zr", "2b", 0, 0, 0.5], ["O", "4g", 0.2162, 0.0463, 0], ["O", "4h", 0.1329, 0.8115, 0.5]]}}, "values": {"formation_energy_eV_per_atom": -3.386, "energy_above_hull_meV_per_atom": 30, "cohesive_energy_eV_per_atom": 6.34, "band_gap_eV": 4.07, "gap_is_direct": true, "least_direct_gap_eV": 4.07, "density_g_per_cm3": 5.23, "volume_Å3_per_atom": 14.98, "magnetic_order": "none", "dimensions_of_bonding": 3, "is_polar": false, "nearest_neighbours_Å": {"Zr–O": 2.07, "Sr–O": 2.49}, "neighbours": {"Sr": "7 O at 2.49 to 2.95 Å", "Zr": "6 O (2 at 2.07 and 4 at 2.18 Å) [ZrO₆ octahedron, angles 78 to 102°]", "O1": "2 Zr at 2.18 Å (102° apart) and 3 Sr (1 at 2.54, 1 at 2.66 and 1 at 2.95 Å)", "O2": "1 Zr at 2.07 Å and 4 Sr at 2.49 Å"}, "shortest_distances_of_other_pairs_Å": {"Sr–Sr": 3.35, "Zr–Zr": 3.38, "Sr–Zr": 3.62}, "lowest_mixture_of_other_formulas": [{"formula": "SrZrO3", "space_group": "Pnma", "share_of_atoms": 0.714, "formation_energy_eV_per_atom": -3.592, "structure_is_from": "the Materials Project"}, {"formula": "SrO", "space_group": "Fm-3m", "share_of_atoms": 0.286, "formation_energy_eV_per_atom": -2.976, "structure_is_from": "the Materials Project"}], "energy_above_that_mixture_meV_per_atom": 30}, "notes_on_the_results": {"notes": ["Through its 7 O, Sr shares faces with 2 Sr, edges with 3 Sr and 4 Zr, and corners with 6 Sr and 2 Zr. Through its 6 O, Zr shares edges with 8 Sr and 2 Zr, and corners with 4 Sr.", "Another structure of this formula, one built by analogy in space group P4_2/ncm, lies 15 meV per atom below the crystal. That structure has a formation energy of −3.402 eV per atom and 15.4 Å³ per atom, and is listed with 28 atoms in its primitive cell. On its own mesh of k-points, that structure's gap is 3.9 eV in r²SCAN.", "No moments survive from a start with parallel spins.", "The band gap is direct, at Γ."]}, "run_times": {"relaxation_and_ground_state": ["The learned potential PET-MAD, first guess at the structure, which DFT may not use (14 atoms): 14 s on 4 vCPUs (Intel Xeon).", "r²SCAN single point, 2 runs (14 atoms): 8 s (48 k-points, spin-polarised) and 12 s (180 k-points) on 4 vCPUs (AMD EPYC).", "r²SCAN relaxation (14 atoms, 48 k-points, 5 steps): 8 s on 4 vCPUs (AMD EPYC).", "r²SCAN single point with band energies (14 atoms, 48 k-points, bands at 84 k-points): 8 s on 16 vCPUs (AMD EPYC).", "r²SCAN single point with band energies (14 atoms, 48 k-points, bands at 14 k-points): 11 s on 4 vCPUs (AMD EPYC).", "Together these used 5.7 vCPU-minutes."]}}